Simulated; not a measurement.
{"formula": "In3AlAs4", "space_group": "P-43m", "property": "a dopant's or impurity's charge states, levels and formation energy", "of": {"defect": "Y on Al's site"}, "series": ["Guests on Al's site in In3AlAs4 (P-43m)", "Y on Al's site in different crystals"], "results": {"r²SCAN+rVV10": {"method": {"name": "r²SCAN+rVV10 supercell at one k-point, searched from several starting structures in PBEsol, corrected for its size, and set against HSE06's band edges, with the energies of the states that are stable or nearly so from a larger supercell of 96 atoms at four k-points", "program": "VASP 6.6.1 for the supercells and the alignment of the band edges, and our DFT code for the host's permittivities, gap in HSE06 and competing phases, with our own scripts for the search, the relaxations and the size correction", "known_error": "As it's run here, against 16 measured levels of s and p elements on a site (12 in Si or Ge), this method was 0.09 eV off on average, or 7% of the gap (34% at worst), where guessing mid-gap is 31% off. That passed our mark. It gave no value for 2 more. The tests of the method as it's run here weren't blind: the calculation, and our rules for which values count, were refined after results on those cases had been seen, though nothing was fitted to them. Formation energies were checked only for 8 interstitial 3d metals in Si, and were 0.43 eV (16%) from measured ones on average, and mostly too low.", "formation_energies": "They are VASP's, all lowered by 0.01 eV, which is our DFT code's difference from it on single points at a charge of 0, each with its own elements. That is because VASP's PAW files here are lighter."}, "values": {"host_band_gap_in_HSE06_eV": 1.04, "stable_charges": [0], "transition_levels": [], "formation_energy_with_fermi_level_at_valence_band_top_eV": {"0": 1.66}, "formation_energy_with_fermi_level_in_mid_gap_eV": 1.66, "growth_for_these_energies": {"favours_the_defect": "most", "chemical_potentials_from_elements_at_0_K_eV": {"Y": -2.95, "Al": -0.49}, "in_equilibrium_with": ["the phases into which the crystal would decompose, in its place", "solid AlAs from the Materials Project", "solid YAs from the Materials Project"]}}, "bader_charges": {"method": "Bader's partition of r²SCAN+rVV10's density in our DFT code, on VASP's structures and spins, in units of e. They are usually much smaller than formal charges.", "by_the_cell's_charge": {"0": {"guest": 1.82, "atom_that_it_replaces": 2.08, "nearest_neighbours": [{"element": "As", "count": 4, "mean_charge": -1.1, "in_the_perfect_crystal": -1.15}]}}}, "second_code": {"method": "Our DFT code repeated the stable states in r²SCAN+rVV10 as single points on VASP's structures and spins, with its own PAW files and its own energies of the elements. It then searched each for a lower electronic state, with the spin free and the atoms held. The structures, the band edges, any change in a larger supercell and any hydrogen-like estimate are taken from the first calculation, so those aren't checked.", "formation_energy_from_the_elements_in_mid_gap": {"VASP_eV": -0.78, "dft_eV": -0.79, "difference_as_percent": -1.7}, "search_by_charge": {"0": "It found no state more than 0.05 eV lower."}}}, "HSE06": {"method": {"name": "HSE06 supercell at one k-point, with the atoms relaxed from where r²SCAN+rVV10 left them after a search in PBEsol, and corrected for its size, with r²SCAN+rVV10's changes of energy in a larger supercell of 96 atoms at four k-points", "program": "Our DFT code, after the semilocal runs in VASP 6.6.1, with our own scripts for the search, the relaxations and the size correction", "known_error": "As it's run here, against 18 measured levels of s and p elements on a site (13 in Si or Ge), this method was 0.08 eV off on average, or 9% of the gap (36% at worst), and mostly too high, where guessing mid-gap is 32% off. That passed our mark. The tests of the method as it's run here weren't blind: the calculation, and our rules for which values count, were refined after results on those cases had been seen, though nothing was fitted to them."}, "values": {"host_band_gap_eV": 1.04, "stable_charges": [0], "transition_levels": []}}, "DD-RSH-CAM": {"method": {"name": "DD-RSH-CAM supercell at one k-point, with the atoms relaxed from where r²SCAN+rVV10 left them after a search in PBEsol, and corrected for its size, with r²SCAN+rVV10's changes of energy in a larger supercell of 96 atoms at four k-points", "program": "Our DFT code, after the semilocal runs in VASP 6.6.1, with our own scripts for the search, the relaxations and the size correction", "known_error": "As it's run here, against 16 measured levels of s and p elements on a site (13 in Si or Ge), this method was 0.10 eV off on average, or 10% of the gap (42% at worst), and mostly too high, where guessing mid-gap is 31% off. That passed our mark. It gave no value for 2 more. The tests of the method as it's run here weren't blind: the calculation, and our rules for which values count, were refined after results on those cases had been seen, though nothing was fitted to them."}, "values": {"host_band_gap_eV": 1.15, "stable_charges": [0], "transition_levels": []}}}, "agreement": "The functionals r²SCAN+rVV10, HSE06 and DD-RSH-CAM agree that this defect stays neutral, with no donor or acceptor level. These results aren't independent: the hybrids start from r²SCAN+rVV10's structures and spins, or from each other's, and try no other charge, and r²SCAN+rVV10 takes HSE06's band edges.", "formation_energy_from_the_elements_in_mid_gap": {"about": "The guest comes from its element at 0 K, and any atom that it replaces returns to its own, so no compound limits their chemical potentials. The Fermi level is in the middle of HSE06's gap, and each method has its own lowest charge there. The elements have r²SCAN's structures and magnetic orders in each method, but for weak moments and moves worth under 0.05 eV, and any change that r²SCAN found in a larger supercell is added in each. Unless it's noted otherwise, the r²SCAN and rev-vdW-DF2 values are VASP's, shifted by our DFT code's difference from it on single points in r²SCAN. The HSE06 value comes from the same code and supercells as its levels, with no dispersion forces. The rev-vdW-DF2 value comes from single points in VASP on r²SCAN's structures and spins, at each charge within 0.5 eV of the lowest in r²SCAN. HSE06's and rev-vdW-DF2's formation energies haven't been checked against measurements. HSE06's value rests on elemental Y, and a hybrid is poorly suited to a metal with partly filled d bands.", "r²SCAN+rVV10": {"program": "VASP, shifted towards our DFT code", "charge": 0, "energy_eV": -0.79}, "HSE06": {"program": "our DFT code", "charge": 0, "energy_eV": -0.69, "by_charge_with_fermi_level_at_valence_band_top_eV": {"0": -0.69}}, "rev-vdW-DF2": {"program": "VASP, shifted towards our DFT code", "charge": 0, "energy_eV": -0.35}, "agreement": {"on_the_sign": "they agree", "spread_eV": 0.44, "spread_as_percent_of_the_mean_size": 72}}, "explaining_quantities": {"about": "These are for the first supercell, and the charges that came out stable, except those whose energy is only an estimate. Each functional relaxes from the last one's structure, and stops once it's predicted to gain under 8 meV more (16 in r²SCAN, after its first step), so distances may be a few hundredths of an Å off its own minimum, or still the last one's. One k-point can split bonds that should be equal, by as much as 6% for a soft centre in a narrow gap, and so a splitting of that size doesn't show a real distortion. A guest's move off its site may be false too. Orbitals are Kohn–Sham ones at the supercell's one k-point, which misses the band edges, and count from that functional's own valence-band top with no correction for the cell's charge, so they aren't transition levels. The nearest atoms needn't all be bonded.", "host_band_edges_on_r²SCAN+rVV10's_structure_with_the_mean_potentials_aligned": {"r²SCAN+rVV10": {"valence_band_top_eV": 0.0, "conduction_band_bottom_eV": 0.74}, "HSE06": {"valence_band_top_eV": -0.17, "conduction_band_bottom_eV": 0.87}}, "host_static_permittivity_in_r²SCAN_principal_values": [13.6, 13.6, 13.6], "r²SCAN+rVV10": {"moments_and_shares": "within VASP's atomic spheres", "nearest_atoms_of_the_replaced_atom_Å": {"As": [2.48, 2.48, 2.48, 2.48]}, "by_charge": {"0": {"no_atom_moved_in_this_functional": true, "nearest_atoms_Å": {"As": [2.74, 2.74, 2.74, 2.74]}, "guest_off_its_site_Å": 0.03, "largest_move_of_a_host_atom_Å": 0.28, "the_cell's_moment_μB": 0, "highest_filled_orbital": {"eV": -0.47, "percent_on_the_guest": 6}, "lowest_empty_orbital": {"eV": 2.02, "percent_on_the_guest": 7}}}}, "HSE06": {"moments_and_shares": "Hirshfeld's and Voronoi's, in our DFT code", "nearest_atoms_of_the_replaced_atom_Å": {"As": [2.48, 2.48, 2.48, 2.48]}, "by_charge": {"0": {"nearest_atoms_Å": {"As": [2.76, 2.76, 2.76, 2.76]}, "guest_off_its_site_Å": 0.03, "largest_move_of_a_host_atom_Å": 0.3, "the_cell's_moment_μB": 0, "highest_filled_orbital": {"eV": -0.52, "percent_on_the_guest": 3}, "lowest_empty_orbital": {"eV": 2.38, "percent_on_the_guest": 4}}}}, "DD-RSH-CAM": {"moments_and_shares": "Hirshfeld's and Voronoi's, in our DFT code", "nearest_atoms_of_the_replaced_atom_Å": {"As": [2.48, 2.48, 2.48, 2.48]}, "by_charge": {"0": {"nearest_atoms_Å": {"As": [2.75, 2.75, 2.75, 2.75]}, "guest_off_its_site_Å": 0.03, "largest_move_of_a_host_atom_Å": 0.29, "the_cell's_moment_μB": 0, "highest_filled_orbital": {"eV": -0.51, "percent_on_the_guest": 3}, "lowest_empty_orbital": {"eV": 2.42, "percent_on_the_guest": 5}}}}}, "structure": {"host": {"relaxed_in": "r²SCAN+rVV10", "relaxed_by": "our DFT code", "cell": {"a": 5.973}, "sites": [["In", "3c", 0, 0.5, 0.5], ["Al", "1a", 0, 0, 0], ["As", "4e", 0.2392, 0.2392, 0.2392]], "starting_structure": "an ordered model of a disordered alloy, made by putting other elements into a structure from the Materials Project or the Crystallography Open Database and relaxing it with the learned potential PET-OMat"}, "defect_in_r²SCAN+rVV10": {"supercell_vectors_Å": [[-5.973, -5.973, 5.973], [-5.973, 5.973, 5.973], [-5.973, 0.0, -11.945]], "the_16_nearest_atoms_from_the_guest_by_charge_Å": {"0": [["As", 1.6, 1.56, 1.58], ["As", -1.56, -1.64, 1.55], ["As", -1.58, 1.55, -1.61], ["As", 1.56, -1.62, -1.57], ["In", -3.03, -0.06, 3.0], ["In", -3.04, 3.01, -0.03], ["In", 0.02, 3.02, 3.04], ["In", 3.06, 3.02, -0.01], ["In", 3.05, -0.05, -3.03], ["In", 3.05, -0.03, 3.04], ["In", -0.01, 3.02, -3.07], ["In", -3.04, -0.03, -3.06], ["In", 0.0, -3.09, 3.04], ["In", 3.05, -3.09, -0.03], ["In", -3.04, -3.09, -0.01], ["In", 0.02, -3.08, -3.06]]}}}, "notes": {"on all the methods": ["Charges from +2 to −4 were calculated, in a supercell of 48 atoms whose images lie 10.3 Å apart. There, at one mean-value k-point, away from Γ, VASP relaxed 34 defect structures with PBEsol, and then, with r²SCAN+rVV10, the best at each charge that the defect held. A relaxation stops, often at its first step in the second functional, once it is predicted to gain under 4 meV more in the first or 8 meV in the second (16 after its first step), and that gain is counted. One that runs out of steps may have up to 50 meV left. The size correction (after Kumagai and Oba) uses a static permittivity of 13.6. Of the structures in PBEsol, 4 began from random distortions, at a charge of 0. Where PBEsol left other forms near the best there, the lowest few were relaxed in r²SCAN+rVV10 too. Last, one in PBEsol began from the best structure of a nearby charge. That stage found no clearly lower state that is counted.", "An electron that might trap itself beside it wasn't sought.", "Only the nearest neighbours are listed, so longer bonds may be left out.", "Every value leaves out spin–orbit coupling, which in r²SCAN+rVV10 narrows the host's gap by 0.10 eV (14%).", "The host was relaxed with its symmetry kept. On a coarser k-mesh that both codes took, VASP's gap with the supercell's PAW files differs from our DFT code's in HSE06 by −0.013 eV (−1.3%), and in DD-RSH-CAM by −0.074 eV (−6.4%). The conduction-band bottom is set by our DFT code's gap, so depths below it from VASP's cells would change by as much against VASP's own.", "DD-RSH-CAM's share of exact exchange comes from the electronic permittivity in r²SCAN, and wasn't made self-consistent. Fitted to the screening in the random-phase approximation on r²SCAN's bands, its inverse range is 1.17 Å⁻¹.", "The search can still miss a lower structure. In 91 settled defects of a random sample, twelve further random starting structures at each charge that they held lowered the least energy at some Fermi level by over 0.1 eV in 11, in r²SCAN's first supercell. The median of those falls was 0.4 eV (17% of the gap), and the largest 1.9 eV. Counting unstable charges too, 27 of 424 states fell by over 0.1 eV. This record's values include no such further random structures.", "To scale any error here, 0.1 eV is 9.6% of this crystal's gap in HSE06. The tests and other runs of ours that the methods' notes cite mostly used earlier builds of the programs."], "on r²SCAN+rVV10": ["Aligned by the mean electrostatic potential, HSE06's valence-band top lies 0.17 eV below r²SCAN+rVV10's, and its conduction-band bottom 0.13 eV above r²SCAN+rVV10's, whose gap is 0.74 eV with the supercell's settings. Unless it is said below, a deep level stays put while those edges move, so its depth changes by that edge's shift.", "With r²SCAN+rVV10, VASP also relaxed the states that are stable or nearly so in a larger supercell, of 96 atoms whose images lie 14.6 Å apart, and corrected them likewise. That changed their energies by −0.03 eV at 0. In that cell they and the perfect crystal were last relaxed with four k-points in place of one, which by itself changed their energies by up to 0.05 eV. The results include those changes, while the structures are the first cell's. Any other charge takes the change of the nearest one that was repeated. Counting from the valence-band top, the first cell alone gave no level in the gap.", "The defect is neutral at every Fermi level, with no level in the gap.", "At a charge of 0, it has 4 As at 2.74 Å, where Al had 4 As at 2.47 Å.", "These energies put the crystal 8 meV per atom above its competing phases of other formulas, which is within the functional's error, so it is taken as level with them, which narrows the chemical potentials' range or fixes them.", "With the Fermi level at the valence-band top, the formation energy is 3.69 eV at a charge of +2, 5.94 eV at −2, 8.43 eV at −3 and 10.72 eV at −4. By these runs those charges are never stable, and in a larger cell the defect may not keep them.", "The chemical potentials rest on energies at 0 K in r²SCAN+rVV10, by our DFT code, of the elements, the host and any competing phases, each relaxed within its symmetry and searched for lower magnetic states in small cells. Those phases were picked from lists of known and predicted crystals by earlier calculations and learned potentials' estimates, so one may have been missed. Unmeasured cells that seem to be only the host with a little of the guest weren't counted.", "The formation energy depends only on the difference between the two chemical potentials, and other pairs may give the same."], "on HSE06": ["Our DFT code then relaxed the perfect cell and five of the defect's structures in HSE06, on the same lattice but without dispersion forces. The perfect cell's atoms hardly moved. The valence-band top and the gap of 1.04 eV are HSE06's by our DFT code for the crystal's own cell, whose atoms were relaxed likewise, but on a k-mesh and with its symmetry kept. That hardly changed the gap.", "At each structure's end our DFT code searched for a lower electronic state, with the net spin free. The atoms were held in that search, so it can miss a state that is lower only once they have moved. For the states that count it found none more than 0.03 eV lower.", "With r²SCAN+rVV10, VASP also relaxed the states that are stable or nearly so in a larger supercell, of 96 atoms whose images lie 14.6 Å apart, and corrected them likewise. That changed their energies by −0.03 eV at 0. In that cell they and the perfect crystal were last relaxed with four k-points in place of one, which by itself changed their energies by up to 0.05 eV. HSE06 wasn't run in that cell, and its energies at those charges are given the same changes. Any other charge takes the change of the nearest one that was repeated.", "The defect is neutral at every Fermi level, with no level found in the gap. No positive state was found to be stable in the gap. No negative state was found to be stable in the gap.", "Counting from the valence-band top, the study from r²SCAN+rVV10's energies, in the same gap, has no level in the gap.", "At a charge of 0, it has 4 As at 2.76 Å, where Al had 4 As at 2.47 Å.", "The defect's own relaxation in HSE06 gained 0.05 eV at +2, 0.01 eV at 0, 0.03 eV at −2, 0.02 eV at −3 and 0.04 eV at −4."], "on DD-RSH-CAM": ["Our DFT code then relaxed the perfect cell and five of the defect's structures in DD-RSH-CAM, on the same lattice but without dispersion forces. The perfect cell's atoms hardly moved. The valence-band top and the gap of 1.15 eV are DD-RSH-CAM's by our DFT code for the crystal's own cell, whose atoms were relaxed likewise, but on a k-mesh and with its symmetry kept. That hardly changed the gap. DD-RSH-CAM's share of exact exchange falls from 100% at short range to 9% at long range, which is the inverse of the crystal's electronic permittivity, and is half way between at 0.4 Å.", "At each structure's end our DFT code searched for a lower electronic state, with the net spin free. The atoms were held in that search, so it can miss a state that is lower only once they have moved. For the states that count it found none more than 0.03 eV lower.", "With r²SCAN+rVV10, VASP also relaxed the states that are stable or nearly so in a larger supercell, of 96 atoms whose images lie 14.6 Å apart, and corrected them likewise. That changed their energies by −0.03 eV at 0. In that cell they and the perfect crystal were last relaxed with four k-points in place of one, which by itself changed their energies by up to 0.05 eV. DD-RSH-CAM wasn't run in that cell, and its energies at those charges are given the same changes. Any other charge takes the change of the nearest one that was repeated.", "The defect is neutral at every Fermi level, with no level found in the gap. No positive state was found to be stable in the gap. No negative state was found to be stable in the gap.", "Counting from the valence-band top, the study from r²SCAN+rVV10's energies, in HSE06's gap of 1.0 eV, has no level in the gap.", "At a charge of 0, it has 4 As at 2.75 Å, where Al had 4 As at 2.47 Å.", "The defect's own relaxation in DD-RSH-CAM gained 0.01 eV at +2, 0.00 eV at 0, 0.01 eV at −2, 0.02 eV at −3 and 0.02 eV at −4."]}, "run_times": ["HSE06 single point, with a search for lower states, in our DFT code (48 atoms): 138 s on 8 vCPUs (AMD EPYC).", "HSE06 relaxation, with a search for lower states, in our DFT code (48 atoms): 60 s on 8 vCPUs (AMD EPYC).", "HSE06 band edges of the host in our DFT code (8 atoms): 7 s on 16 vCPUs (AMD EPYC).", "HSE06 relaxation of the host's own cell in our DFT code (8 atoms): 22 s on 8 vCPUs (Intel Xeon).", "HSE06 band edges of the host in our DFT code (8 atoms): 18 s on 8 vCPUs (AMD EPYC).", "HSE06 relaxation, with a search for lower states, in our DFT code, 5 runs (48 atoms): 14 to 21 s each on one H200.", "DD-RSH-CAM single point, with a search for lower states, in our DFT code (48 atoms): 179 s on 8 vCPUs (AMD EPYC).", "DD-RSH-CAM relaxation, with a search for lower states, in our DFT code (48 atoms): 82 s on 8 vCPUs (AMD EPYC).", "DD-RSH-CAM band edges of the host in our DFT code (8 atoms): 8 s on 16 vCPUs (AMD EPYC).", "DD-RSH-CAM relaxation of the host's own cell in our DFT code (8 atoms): 57 s on 8 vCPUs (Intel Xeon).", "DD-RSH-CAM band edges of the host in our DFT code (8 atoms): 63 s on 8 vCPUs (Intel Xeon).", "DD-RSH-CAM relaxation, with a search for lower states, in our DFT code (48 atoms): 23 s on one H100.", "DD-RSH-CAM relaxation, with a search for lower states, in our DFT code, 4 runs (48 atoms): 23 to 41 s each on one H200.", "HSE06 single point of a reference in our DFT code, 2 runs (1 to 2 atoms): 11 to 20 s each on 8 vCPUs (AMD EPYC).", "r²SCAN+rVV10 single point, with a search for lower states, in our DFT code, 2 runs (48 atoms): 31 to 34 s each on 8 vCPUs (AMD EPYC).", "r²SCAN+rVV10 single point of a reference in our DFT code, 2 runs (1 to 2 atoms): 4 to 9 s each on 8 vCPUs (AMD EPYC)."]}